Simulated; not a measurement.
{"formula": "Pd2Cu3Zn", "space_group": "C2/m", "property": "plasma frequency and Fermi velocity", "method": {"name": "r²SCAN", "program": "The DFT code and BoltzTraP2 26.3.1", "known_error": "In our tests on 28 metals, its plasma frequencies missed the measured ones by 13% in the median and were mostly too high, most of all in the magnets Fe and FeSn, at 1.7 and 2.6 times the measured."}, "notes": ["BoltzTraP2 interpolated the bands from 2886 irreducible k-points. The sums over the Fermi surface are at 300 K, without spin–orbit coupling. The plasma frequency is Drude's, unscreened. All electrons are taken to have one mean free path λ, which isn't calculated. Correlations that make electrons heavier are left out."], "structure": {"cell": {"a": 11.262, "b": 3.69, "c": 8.365, "beta": 116.55}, "sites": [["Pd", "4i", 0.0292, 0, 0.3585], ["Pd", "4i", 0.2907, 0, 0.641], ["Cu", "4i", 0.1205, 0, 0.1114], ["Cu", "4i", 0.2134, 0, 0.8888], ["Cu", "4i", 0.4544, 0, 0.1129], ["Zn", "4i", 0.3705, 0, 0.3707]], "relaxed_in": "r²SCAN", "starting_structure": "a calculated one from the Alexandria database"}, "values": {"plasma_frequency_eV": 5.88, "rms_fermi_velocity_1e5_m_per_s": 7.75, "resistivity_times_mean_free_path_1e-16_ohm_m2": 11.7, "lowest_plasma_frequency_eV": 5.21, "highest_plasma_frequency_eV": 6.42, "resistivity_times_mean_free_path_along_best_axis_1e-16_ohm_m2": 9.63, "resistivity_times_mean_free_path_along_worst_axis_1e-16_ohm_m2": 15.0}, "ground_state": {"method": "r²SCAN", "program": "dft", "energy_above_hull_meV_per_atom": 68, "magnetic_order": "none"}, "notes_on_the_results": {"notes": ["The plasma frequency is 6.42 eV at 10° from the normal to the bc plane, 5.93 along b and 5.21 at 10° from c, with a root mean square of 5.88. On their own k-mesh, these sums have 0.29 states per eV and atom at the Fermi level.", "The resistivity times λ is 9.63 × 10⁻¹⁶ Ω m² at 14° from the normal to the bc plane, 11.5 along b and 15.0 at 14° from c, with a harmonic mean of 11.7."]}, "run_times": {"this_property": ["r²SCAN single point with band energies, 11 runs (12 atoms, 288 k-points): from 12 s (bands at 144 k-points) to 85 s (bands at 722 k-points) on 16 vCPUs, summing to 5.1 min.", "BoltzTraP2, band interpolation and Boltzmann transport, 4 runs (12 atoms): from 12 s (6 bands, 144 irreducible k-points) to 46 s (6 bands, 2,886 irreducible k-points) on 4 vCPUs (Intel Xeon), summing to 88 s.", "Together these used 87 vCPU-minutes."]}}